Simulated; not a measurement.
{"formula": "Zn2SnSiP4", "space_group": "I-4", "property": "Seebeck coefficient against doping and temperature", "of": {"carriers": "holes"}, "method": {"name": "Boltzmann equation at a constant relaxation time, on HSE06's bands with spin–orbit coupling, as our own script fitted them to its levels and r²SCAN's", "program": "The DFT code and BoltzTraP2 26.3.1"}, "notes": ["Each mass is that of one parabolic band with as many holes and the same conductivity or Seebeck coefficient.", "The values without an axis are for grains of all orientations side by side.", "While one sign of carrier conducts, the coefficient depends on how the relaxation time changes with energy, and not on its length. The second set of values has scattering in proportion to the density of states, which in doped crystals missed measurements by more, nearly always falling short, and sometimes had the wrong sign.", "Doping only moves the Fermi level in the static crystal's bands, which is crude at 10²¹ per cm³. Phonon drag and polarons are left out, and whether the crystal can be so doped or so heated isn't calculated.", "The remaining notes are on the crystal's structure and ground state.", "The gap in r²SCAN is typically 20 to 30% too narrow, by our tests."], "caution": "Some of these results are doubtful; see the notes after them.", "structure": {"cell": {"a": 5.512, "c": 10.9}, "sites": [["Zn", "2a", 0, 0, 0], ["Zn", "2c", 0, 0.5, 0.25], ["Sn", "2b", 0, 0, 0.5], ["Si", "2d", 0, 0.5, 0.75], ["P", "8g", 0.2284, 0.2482, 0.8667]], "relaxed_in": "r²SCAN", "starting_structure": "a calculated one from the Open Quantum Materials Database"}, "values": {"net_doping_per_cm3": [1e+18, 1e+19, 1e+20, 1e+21], "seebeck_coefficient_microvolt_per_K": {"300 K": [520, 328, 164, 52], "600 K": [642, 445, 255, 98], "900 K": [702, 504, 309, 134]}, "seebeck_coefficient_with_scattering_by_density_of_states_microvolt_per_K": {"300 K": [382, 205, 92, 31], "600 K": [539, 344, 176, 58], "900 K": [617, 420, 234, 83]}, "seebeck_coefficient_by_axis_microvolt_per_K": {"a": {"300 K": [517, 326, 161, 52], "600 K": [639, 442, 253, 97], "900 K": [700, 502, 308, 134]}, "c": {"300 K": [526, 335, 170, 53], "600 K": [648, 451, 260, 98], "900 K": [706, 508, 313, 135]}}, "conductivity_over_relaxation_time_1e18_per_ohm_m_s": {"300 K": [0.053, 0.53, 5.3, 52], "600 K": [0.052, 0.52, 5.2, 50], "900 K": [0.051, 0.51, 5.1, 48]}, "conductivity_over_relaxation_time_by_axis_1e18_per_ohm_m_s": {"a": {"300 K": [0.054, 0.54, 5.3, 50], "600 K": [0.052, 0.52, 5.1, 49], "900 K": [0.05, 0.5, 4.9, 47]}, "c": {"300 K": [0.051, 0.51, 5.2, 55], "600 K": [0.053, 0.53, 5.3, 54], "900 K": [0.053, 0.53, 5.3, 51]}}, "undoped_seebeck_coefficient_microvolt_per_K": {"900 K": 92}, "undoped_seebeck_coefficient_with_scattering_by_density_of_states_microvolt_per_K": {"900 K": -410}, "undoped_seebeck_coefficient_by_axis_microvolt_per_K": {"a": {"900 K": 106}, "c": {"900 K": 66}}, "undoped_conductivity_over_relaxation_time_1e18_per_ohm_m_s": {"900 K": 4.8e-05}, "undoped_conductivity_over_relaxation_time_by_axis_1e18_per_ohm_m_s": {"a": {"900 K": 4.6e-05}, "c": {"900 K": 5.1e-05}}, "undoped_carriers_of_each_sign_per_cm3": {"900 K": 500000000000000.0}, "fermi_level_below_the_valence_band_top_eV": {"300 K": [-0.07, -0.01, 0.07, 0.25], "600 K": [-0.22, -0.1, 0.03, 0.24], "900 K": [-0.4, -0.22, -0.03, 0.22]}, "conductivity_mass_in_electron_masses": {"300 K": [0.53, 0.53, 0.54, 0.54], "600 K": [0.54, 0.54, 0.54, 0.56], "900 K": [0.55, 0.56, 0.56, 0.58]}, "seebeck_mass_in_electron_masses": {"300 K": [1.2, 1.3, 1.5, 1.8], "600 K": [1.6, 1.6, 1.6, 1.7], "900 K": [1.7, 1.7, 1.7, 1.7]}, "highest_power_factor_over_relaxation_time_1e10_W_per_m_K2_s": {"300 K": 17, "600 K": 51, "900 K": 87}, "doping_at_that_power_factor_per_cm3": {"300 K": 4e+20, "600 K": 6e+20, "900 K": 9e+20}, "seebeck_coefficient_at_that_power_factor_microvolt_per_K": {"300 K": 92, "600 K": 130, "900 K": 144}, "with_a_coefficient_of_at_least_100_microvolt_per_K": {"highest_power_factor_over_relaxation_time_1e10_W_per_m_K2_s": {"300 K": 17}, "doping_at_that_power_factor_per_cm3": {"300 K": 3e+20}, "seebeck_coefficient_at_that_power_factor_microvolt_per_K": {"300 K": 100}}, "gap_of_these_bands_eV": 1.92}, "ground_state": {"method": "r²SCAN", "program": "dft", "energy_above_hull_meV_per_atom": 9, "magnetic_order": "none"}, "notes_on_the_results": {"notes": ["The bands are r²SCAN's, corrected by a fit to HSE06's own levels at 56 k-points. Near the edges the fit misses a point that is left out of it by about 3 meV, on average.", "The bands have a gap of 1.92 eV, against a gap of 1.45 eV in r²SCAN with spin–orbit coupling.", "Within 0.3 eV of their top, the valence bands have maxima at Γ (one valley), at Γ (one valley, 0.03 eV lower) and at Γ (one valley, 0.13 eV lower).", "The sums count the calculated bands' states within 1.2 eV of the band edges, with BoltzTraP2's limit on the Fermi function's argument (fd._FD_XMAX) set to 60. For the second set, our script finds the mean squared velocity at each energy in bins of 0.005 meV, on up to eight randomly shifted k-meshes.", "BoltzTraP2 interpolated the bands from 425 k-points that symmetry leaves distinct, and misses further points near the edges by about 1 meV. As a check, the sums were repeated with those further points in the interpolation, with other random shifts. That changes the given tables of Seebeck coefficients and conductivities by 3% or less, with a coefficient's size taken as at least 86 μV/K and at most 500.", "The undoped values hang on the gap, and the coefficient above all on the assumption that electrons and holes have the same relaxation time. At 900 K the two sets disagree even in its sign, so the bands alone don't settle it. At 900 K they hold only for a perfect crystal, since a real one's defects can outnumber so few carriers. At 300 and 600 K so few carriers cross the gap that they aren't given.", "The highest power factor is sought among the dopings of 10¹⁷ to 10²¹ per cm³ that give the coefficient the carriers' own sign, and leave the Fermi level within 0.5 eV of the gap. At 300 K its coefficient is under 100 μV/K in size, so the carriers' own conduction of heat would leave a poor thermoelectric."], "on_the_method": {"known_error": "In our only tests with gaps over 1 eV in r²SCAN, on three oxides and TiCoSb, whose gaps reach 2.2 eV, it fell short of all 14 measured coefficients, typically by a third."}}, "run_times": {"this_property": ["r²SCAN+SOC single point with band energies, 6 runs (8 atoms, 4×4×4 k-mesh): from 12 s (bands at 31 k-points) to 38 s (bands at 160 k-points) on 16 vCPUs (AMD EPYC), summing to 2.2 min.", "r²SCAN+SOC single point with band energies, 2 runs (8 atoms, 4×4×4 k-mesh): 16 s (bands at 8 k-points) and 22 s (bands at 7 k-points) on 4 vCPUs (AMD EPYC).", "Gaussian-process model of a hybrid's correction to the bands, 3 runs: 2 to 3 s each on 4 vCPUs (Intel Xeon), summing to 7 s.", "HSE06+SOC single point with band energies, 2 runs (8 atoms, 32 k-points, light settings): 2.2 min (bands at 20 k-points) and 3.1 min (bands at 28 k-points) on 16 vCPUs (AMD EPYC).", "BoltzTraP2, band interpolation and Boltzmann transport, 2 runs (8 atoms, 16 bands): 60 s (461 irreducible k-points) and 66 s (425 irreducible k-points) on 4 vCPUs (AMD EPYC).", "BoltzTraP2, band interpolation and search for valleys (8 atoms, 16 bands, 425 irreducible k-points): 18 s on 4 vCPUs (Intel Xeon).", "Together these used 2.2 vCPU-hours."]}}